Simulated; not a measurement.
{"formula": "UMnAsN", "space_group": "P4/nmm", "property": "electric field gradients and quadrupole couplings", "method": {"name": "r²SCAN", "program": "dft", "known_error": "In our tests on 74 crystals, none a known magnet or with a U, 83 quadrupole couplings lay typically 10% from the measured ones, but small ones can be far off, and in four salts with nearly degenerate d orbitals Fe's Mössbauer splittings were mostly 1.6 to 3 times too large."}, "notes": ["The gradients are for atoms at rest. Vzz is the tensor's principal value of largest size. A coupling is the size of eQVzz/h, for the isotope's tabulated quadrupole moment Q (Stone, IAEA, INDC(NDS)-0833, 2021).", "Spin–orbit coupling is left out, which can move the gradients at and beside U. In our tests it moved some heavy elements' by next to nothing, and Bi's in Bi₂Se₃ by over half.", "The gradients are those of the magnetic state, whose order, uneven filling of the orbitals or slight distortion can give a site a gradient or an asymmetry that the structure's symmetry forbids. Where it makes a site's atoms differ, the largest is given. An NQR line leaves out the hyperfine field of that order, which would split it.", "The remaining notes are on the crystal's structure and ground state.", "A partly filled 5f shell has several states in r²SCAN, and a calculation can end in one that is up to 0.1 eV per atom above the lowest, with another gap and another ranking of the magnetic orders. In our tests, r²SCAN's volumes for metals with moments on uranium ran from 4% too small to 7% too large. In our tests against measurement, r²SCAN bound U₂N₃ too strongly, by 0.12 to 0.15 eV per atom, though it had UN's formation energy right.", "DFT can miss strong correlation in the 5f bands of uranium, so the real states at the Fermi level may be quite different.", "r²SCAN can give a metal moments that are too large, or that the real one lacks, and can choose the wrong order."], "caution": "Some of these results are doubtful; see the notes after them.", "structure": {"origin_choice": 2, "cell": {"a": 3.946, "c": 8.819}, "sites": [["U", "2c", 0.25, 0.25, 0.3717], ["Mn", "2a", 0.75, 0.25, 0], ["As", "2c", 0.25, 0.25, 0.8232], ["N", "2b", 0.75, 0.25, 0.5]], "relaxed_in": "r²SCAN", "starting_structure": "a guess, made by putting other elements into a known structure and scaling its cell"}, "values": {"sites": {"U": {"Vzz_1e21_V_per_m2": null}, "Mn": {"Vzz_1e21_V_per_m2": 1.85, "asymmetry": 0.46, "isotope": "55Mn", "quadrupole_coupling_size_MHz": 14.7, "highest_NQR_line_MHz": 4.26}, "As": {"Vzz_1e21_V_per_m2": -1.16, "asymmetry": 0.06, "Vzz_axis": "along c", "isotope": "75As", "quadrupole_coupling_size_MHz": 8.7, "highest_NQR_line_MHz": 4.35}, "N": {"Vzz_1e21_V_per_m2": -0.13, "asymmetry": 0.9, "isotope": "14N", "quadrupole_coupling_size_MHz": 0.066, "highest_NQR_line_MHz": 0.064}}}, "ground_state": {"method": "r²SCAN", "program": "dft", "energy_above_hull_meV_per_atom": 0, "magnetic_order": "antiferromagnetic"}, "notes_on_the_results": {"notes": ["In 10²¹ V/m², Vzz comes out as +30.1 (asymmetry 0.02) at U. That isn't given as a value, since the f shell may be partly filled, and this calculation can't be relied on for which of its orbitals are filled.", "By Löwdin's projections, As's p orbital along the axis of Vzz holds 1.37 electrons, and the two across it 1.36 each on average. These counts move charge from anions to cations, so they compare only between sites with like neighbours, and to about 0.03 electron. In our tests an imbalance of under 0.2 electron followed the gradient poorly.", "At Mn and N, a coarser mesh of k-points may change the gradient by up to a quarter, or by 0.04 × 10²¹ V/m² where it is small.", "Where the asymmetry is near 1, Vzz's sign and axis say little.", "The remaining notes are on the crystal's structure and ground state.", "The ground state's moments on uranium are the spins alone, without the orbital moments that spin–orbit coupling brings. The real moments on uranium, and their order, may be quite different, and in many such metals they vanish.", "In its magnetic order, a distortion strains the crystal by up to 0.6% and shifts atoms by up to 0.02 Å, which is averaged out in the structure that is given.", "Spin–orbit coupling takes the ground state's density of states at the Fermi level from 0.46 to 0.24 per eV per atom."]}, "run_times": {"this_property": ["r²SCAN single point with electric field gradients, 2 runs (16 atoms, spin-polarised): 80 s (324 k-points) and 3.0 min (702 k-points) on 16 vCPUs (Intel Xeon).", "r²SCAN single point (16 atoms, 324 k-points, spin-polarised): 1.7 min on 16 vCPUs (Intel Xeon).", "Together these used 96 vCPU-minutes."]}}